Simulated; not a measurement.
{"material": "amorphous Zr₇₅Al₁₅Ta₁₀ oxide", "family": "amorphous high-κ oxides", "design": {"base": "Zr", "second": "Al", "second_percent": 15, "third": "Ta", "third_percent": 10, "fourth": null, "fourth_percent": 0, "nitrogen": 0}, "nominal_atomic_percent": {"Al": 5.04, "O": 66.39, "Ta": 3.36, "Zr": 25.21}, "method": "The learned potential PET-MAD-S 1.6 cooled 6 melts of about 99 atoms (starting temperature 3500 to 4200 K) at 76 to 93 K/ps, with its pressure corrected to DFT's, to 45% of their starting temperature, and then to 300 K in a few ps. r²SCAN+rVV10 then relaxed each glass's atoms and volume at 0 K. Springs kept the hot anions from pairing. So fast a quench leaves more disorder than a real glass has, and the composition may really crystallise or unmix. VASP then calculated the cells in r²SCAN+rVV10 at one k-point, without spin. A cell counts as relaxed if no force is over 0.15 eV/Å. A learned potential proposes how the ions follow a strain or a field, and directions in which it slides are pinned. That can leave one cell's modulus a fifth too high. The moduli are Voigt's averages, an upper bound. Neighbours are counted within 1.32 times the cation's usual distance to its three nearest anions, and their means are over the cations. The mean bond length averages each kind of bond's median. The formation energy is from the elements' crystals and molecules, whose runs had their own cutoff and k-meshes, with no correction. The electrons' responses are plain r²SCAN's. The spectrum is of independent electrons on a finer mesh, with the empty bands raised by HSE06's shift. Tauc's line is fitted where α is 30,000 to 200,000 per cm, and no gap is given where it ends well below the cells' lowest transitions. The index is at 633 nm, from ε∞ in a finite field, with that spectrum's dispersion.", "check_against_measurements": {"summary": "Against measurements on dense films and bulk glasses of oxides and oxynitrides, this method's mean error, and its root-mean-square error in a change, were: density 1% low and 5% (45 cases); Young's modulus 18% low and 21% (29 cases); index 1% high and 3% (34 cases); dielectric constant κ 3% low and 37% (76 cases); Tauc gap 13% low and 23% (31 cases, and 1 with no value). Over amorphous materials of all sorts, they were 1% high and 2% for 50 bond lengths, and 1% high and 13% for 53 coordination numbers. No formation energy or thermal conductivity was compared.", "properties": {"density": {"bar": "met", "least_change_taken_as_resolved": "12%"}, "Young's modulus": {"bar": "missed, with an error in a change of 21% (23% among films), against a bar of 11% and 64% for predicting no change", "least_change_taken_as_resolved": "26%"}, "refractive index": {"bar": "missed, with an error in a change of 4.1% among films, against a bar of 3.5% and 19% for predicting no change", "least_change_taken_as_resolved": "7%"}, "dielectric constant κ": {"bar": "missed, with an error in a change of 37% (45% among films), against a bar of 15% and 90% for predicting no change", "least_change_taken_as_resolved": "57%"}, "Tauc gap": {"bar": "missed, with an error in a change of 23%, against a bar of 9% and 39% for predicting no change", "least_change_taken_as_resolved": "26%"}, "mean bond length": {"bar": "missed, with an error in a change of 2.7% among films, against a bar of 2% and 22% for predicting no change", "least_change_taken_as_resolved": "4%"}, "mean coordination number": {"bar": "missed, with an error in a change of 13% (15% among films), against a bar of 10% and 69% for predicting no change", "least_change_taken_as_resolved": "17%"}}}, "known_limit": "In the comparison with measurements, five of nine films with much La or Zr had a calculated κ of 1.6 to 1.8 times the measured one, though two of LaLuO₃ had a third too little. So a rise in κ that comes from adding either may not be real.", "density_g_per_cm3": {"mean": 5.53, "standard_error": 0.08, "cells": 6}, "youngs_modulus_gpa": {"mean": 137.565, "standard_error": 5.473, "cells": 6}, "refractive_index": {"mean": 2.107, "standard_error": 0.01, "cells": 4}, "static_dielectric_constant": {"mean": 19.25, "standard_error": 0.659, "cells": 4}, "tauc_gap_ev": {"mean": 5.124, "standard_error": 0.051, "cells": 4}, "mean_coordination": {"mean": 6.201, "standard_error": 0.075, "cells": 6}, "mean_bond_length_angstrom": {"mean": 2.088, "standard_error": 0.003, "cells": 6}, "formation_energy_ev_per_atom": {"mean": -3.521, "standard_error": 0.005, "cells": 6}, "reuss_lower_bound_on_youngs_modulus_gpa": 123.567, "neighbours": {"Al": {"O": {"number": 4.633, "median_distance_angstrom": 1.816}}, "O": {"Al": {"number": 0.354, "median_distance_angstrom": 1.816}, "Ta": {"number": 0.295, "median_distance_angstrom": 1.983}, "Zr": {"number": 2.491, "median_distance_angstrom": 2.139}}, "Ta": {"O": {"number": 5.8, "median_distance_angstrom": 1.983}}, "Zr": {"O": {"number": 6.57, "median_distance_angstrom": 2.139}}}, "spectrum": {"note": "Near and below the gap it includes the defect states that so fast a quench leaves.", "photon_energy_ev": [4.1, 4.6, 5.1, 5.6, 6.1, 6.6, 7.1, 7.6, 8.1], "epsilon_2": [0.0, 0.0, 0.021, 0.428, 1.63, 3.334, 4.761, 5.489, 5.513]}, "notes_on_the_results": {"remarks": ["HSE06's highest filled and lowest empty levels at Γ, which may be a defect's, lie 5.15, 5.15, 4.84, 5.28 eV apart in the cells. It puts the six levels on each side of the gap 1.12 eV further apart, on average, than r²SCAN does.", "Tauc's line is fitted to the cells' mean r²SCAN spectrum of independent electrons, raised by that much, where α is 30,000 to 200,000 cm⁻¹. α first reaches 10,000 cm⁻¹ at 5.35 eV and 100,000 cm⁻¹ at 5.85 eV.", "The cells' own indices are 2.102, 2.092, 2.100, 2.136, and those cells' mean density is 5.441 g/cm³."]}, "run_times": ["melt and quench on the learned potential PET-MAD-S 1.6 (with VASP's single points, to correct its pressure), 6 runs (96 to 104 atoms): 3,567 to 4,162 s each on 4 vCPUs (Intel Xeon).", "r²SCAN+rVV10 relaxation in VASP, 6 runs (96 to 104 atoms): 355 to 1,704 s each on 16 vCPUs (AMD EPYC, Intel Xeon).", "r²SCAN response to a field in VASP, 4 runs (96 to 98 atoms): 1,062 to 2,547 s each on 16 vCPUs (AMD EPYC, Intel Xeon).", "r²SCAN+rVV10 force constants in VASP, 4 runs (96 to 98 atoms): 428 to 668 s each on 16 vCPUs (AMD EPYC).", "r²SCAN+rVV10 elastic constants in VASP, 6 runs (96 to 104 atoms): 744 to 1,324 s each on 16 vCPUs (AMD EPYC, Intel Xeon).", "HSE06 levels in VASP, 4 runs (96 to 98 atoms): 163 to 339 s each on 16 vCPUs (AMD EPYC, Intel Xeon).", "r²SCAN optical spectrum in VASP, 4 runs (96 to 98 atoms): 504 to 1,095 s each on 16 vCPUs (AMD EPYC, Intel Xeon)."]}